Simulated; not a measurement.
{"series": "Exchange of hydroxide, oxide or water for H₄SiO₄, to give Ta(V) with n × silicate, at a net charge of −1", "what_changes": "the number of ligands, n", "about": "These values are gathered from the members' own records, and the series may have further members that aren't given here. A pair of members is compared in the methods that have both. The methods disagree on it if two put it in opposite orders, each by more than any stated margin, and it's otherwise too close to tell if one is within that margin. Signs are counted likewise. A percentage is null where the mean size is within the margin. Agreement between methods doesn't show that they're right.", "quantities": [{"quantity": "log₁₀ K of exchange, with 12 outer waters", "methods_and_checks": ["Single points in def2-TZVPD and SMD water, with any CCSD(T) in a local approximation (DLPNO) and near its basis limit, on B3LYP-D4's structures and vibrations of the lowest forms that a learned potential proposed, at 25 °C. Any CCSD(T) has ωB97M-V's outer waters. All methods share their arrangements, which scatter by about 6 kJ/mol a solute, so small differences between members may be chance. We found too few measured constants of this sort to check it. As a rough guide, this is the check of our binding constants. Against 553 binding constants that were measured, or follow from measured constants, ωB97M-V's values with 12 outer waters were 2.5 powers of ten off on average (50% of their mean size), with a mean error of +1.8.", {"for": ["n = 1"], "about": "The local approximation can err more for a metal's oxo ions than for other species. On seven such reactions it was within 0.04 eV of canonical CCSD(T) for four, and off by 1.0, 2.2 and 2.3 powers of ten for the rest, the last being for HMnO₄'s pKa with no outer waters, which it puts at −2.0 against the canonical −4.3 (about 50% off)."}], "members": [{"member": "n = 1", "note": "[TaO(OH)₄(H₂O)]⁻ + H₄SiO₄ ⇌ [TaO(H₃SiO₄)(OH)₃(H₂O)]⁻ + H₂O.", "ωB97M-V": 3.9, "PBE0-D3(BJ)": 4.1, "r²SCAN-D4": 3.2, "CCSD(T)": 4.2}, {"member": "n = 2", "note": "[TaO(H₃SiO₄)(OH)₃(H₂O)]⁻ + H₄SiO₄ ⇌ [Ta(H₃SiO₄)₂(OH)₄]⁻ + H₂O.", "ωB97M-V": 4.6, "PBE0-D3(BJ)": 5.0, "r²SCAN-D4": 4.2}], "agreement": {"margin": 0.5, "all methods": {"on_each_member's_sign": {"agree": 2, "disagree": 0}, "on_each_pair's_order": {"agree": 1, "disagree": 0}}, "PBE0-D3(BJ) against ωB97M-V": {"on_each_member's_sign": {"agree": 2, "disagree": 0}, "on_each_pair's_order": {"agree": 1, "disagree": 0}, "mean_difference": 0.3, "mean_absolute_difference_as_percent_of_the_mean_size": 7.1, "mean_absolute_difference_in_changes_between_members_as_percent_of_their_mean_size": 28.6}, "r²SCAN-D4 against ωB97M-V": {"on_each_member's_sign": {"agree": 2, "disagree": 0}, "on_each_pair's_order": {"agree": 1, "disagree": 0}, "mean_difference": -0.55, "mean_absolute_difference_as_percent_of_the_mean_size": 12.9, "mean_absolute_difference_in_changes_between_members_as_percent_of_their_mean_size": 42.9}}}, {"quantity": "log₁₀ K of exchange, with no outer waters", "methods_and_checks": ["Single points in def2-TZVPD and SMD water, with any CCSD(T) in a local approximation (DLPNO) and near its basis limit, on B3LYP-D4's structures and vibrations of the lowest forms that a learned potential proposed, at 25 °C. Each species' form was chosen by ωB97M-V, allowing for outer waters, and so needn't be its lowest without them, or in another method. We found too few measured constants of this sort to check it. As a rough guide, this is the check of our binding constants. Against 553 binding constants that were measured, or follow from measured constants, ωB97M-V's values with no outer waters were 9.3 powers of ten off on average (185% of their mean size), with a mean error of +9.3.", {"for": ["n = 1"], "about": "The local approximation can err more for a metal's oxo ions than for other species. On seven such reactions it was within 0.04 eV of canonical CCSD(T) for four, and off by 1.0, 2.2 and 2.3 powers of ten for the rest, the last being for HMnO₄'s pKa with no outer waters, which it puts at −2.0 against the canonical −4.3 (about 50% off)."}], "members": [{"member": "n = 1", "note": "[TaO(OH)₄(H₂O)]⁻ + H₄SiO₄ ⇌ [TaO(H₃SiO₄)(OH)₃(H₂O)]⁻ + H₂O.", "ωB97M-V": 4.6, "PBE0-D3(BJ)": 5.1, "r²SCAN-D4": 5.0, "LC-ωPBE-D3(BJ)": 4.9, "CCSD(T)": 5.0}, {"member": "n = 2", "note": "[TaO(H₃SiO₄)(OH)₃(H₂O)]⁻ + H₄SiO₄ ⇌ [Ta(H₃SiO₄)₂(OH)₄]⁻ + H₂O.", "ωB97M-V": 5.4, "PBE0-D3(BJ)": 5.5, "r²SCAN-D4": 5.5, "LC-ωPBE-D3(BJ)": 6.1}], "agreement": {"margin": 0.5, "all methods": {"on_each_member's_sign": {"agree": 2, "disagree": 0}, "on_each_pair's_order": {"agree": 0, "disagree": 0, "too_close_to_tell": 1}}, "PBE0-D3(BJ) against ωB97M-V": {"on_each_member's_sign": {"agree": 2, "disagree": 0}, "on_each_pair's_order": {"agree": 0, "disagree": 0, "too_close_to_tell": 1}, "mean_difference": 0.3, "mean_absolute_difference_as_percent_of_the_mean_size": 6.0, "mean_absolute_difference_in_changes_between_members_as_percent_of_their_mean_size": 50.0}, "r²SCAN-D4 against ωB97M-V": {"on_each_member's_sign": {"agree": 2, "disagree": 0}, "on_each_pair's_order": {"agree": 0, "disagree": 0, "too_close_to_tell": 1}, "mean_difference": 0.25, "mean_absolute_difference_as_percent_of_the_mean_size": 5.0, "mean_absolute_difference_in_changes_between_members_as_percent_of_their_mean_size": 37.5}, "LC-ωPBE-D3(BJ) against ωB97M-V": {"on_each_member's_sign": {"agree": 2, "disagree": 0}, "on_each_pair's_order": {"agree": 1, "disagree": 0}, "mean_difference": 0.5, "mean_absolute_difference_as_percent_of_the_mean_size": 10.0, "mean_absolute_difference_in_changes_between_members_as_percent_of_their_mean_size": 50.0}}}, {"quantity": "the product's shortest bond from the centre to that ligand, in Å", "methods_and_checks": ["B3LYP-D4 in C-PCM water, with no outer waters. Each species' form was chosen by ωB97M-V, allowing for outer waters, and so needn't be its lowest without them, or in another method."], "members": [{"member": "n = 1", "note": "In [TaO(H₃SiO₄)(OH)₃(H₂O)]⁻.", "B3LYP-D4": 2.032}, {"member": "n = 2", "note": "In [Ta(H₃SiO₄)₂(OH)₄]⁻.", "B3LYP-D4": 2.0}]}]}